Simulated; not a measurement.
{"formula": "RbMnBr2Cl", "space_group": "R-3m", "property": "effective masses", "method": {"name": "r²SCAN+U+rVV10 without spin–orbit coupling or phonons, as the bare bands' conductivity masses, averaged over each edge's carriers at 300 K", "program": "The DFT code and BoltzTraP2 26.3.1"}, "notes": ["A carrier's mass is the harmonic mean over directions.", "The distance to the next band is the least at one k-point, among the states within 0.1 eV of the edge.", "Spin–orbit coupling splits a degenerate valence top, and can make the holes' density-of-states mass lighter.", "The moments are held in their order, which a real crystal may have lost at 300 K. Another order, even of nearly the same energy, can halve or double a heavy mass.", "Values are capped at 50 mₑ. A heavier mass is only rough, and the interpolation's noise can make it far too light.", "These masses can depend strongly on the U, and with the same U two codes differed by a quarter in one of our tests. Real carriers in such a crystal may hop as small polarons, which are left out.", "The remaining notes are on the crystal's structure and ground state.", "In our tests on five chlorides and bromides, the gap in r²SCAN with a U was up to 1.5 eV too narrow.", "r²SCAN+U+rVV10 can choose the wrong magnetic order, or give one to a crystal that really has none."], "caution": "Some of these results are doubtful; see the notes after them.", "values": {"electron_mass_mₑ": 3.0, "electron_masses_by_direction_mₑ": {"in the ab plane": 2.0, "along c": "over 50"}, "electron_density_of_states_mass_mₑ": 3.2, "effective_density_of_conduction_states_at_300_K_per_cm3": 1.4e+20, "distance_to_the_next_conduction_band_of_its_spin_eV": 0.0, "hole_mass_mₑ": 3.2, "hole_masses_by_direction_mₑ": {"in the ab plane": 2.2, "along c": "over 50"}, "hole_density_of_states_mass_mₑ": 7.4, "effective_density_of_valence_states_at_300_K_per_cm3": 5.1e+20, "distance_to_the_next_valence_band_of_its_spin_eV": 0.0}, "structure": {"cell": {"a": 7.337, "c": 27.876}, "sites": [["Rb", "3a", 0, 0, 0], ["Rb", "6c", 0, 0, 0.2254], ["Mn", "3b", 0, 0, 0.5], ["Mn", "6c", 0, 0, 0.3826], ["Br", "18h", 0.1672, 0.8328, 0.558], ["Cl", "9e", 0.5, 0, 0]], "relaxed_in": "r²SCAN+U+rVV10 (U = 1.7 eV on Mn)", "starting_structure": "a calculated one, made by putting other elements into a structure from the Materials Project or the Crystallography Open Database and relaxing it with the learned potential PET-OMat"}, "ground_state": {"method": "r²SCAN+U+rVV10", "program": "dft", "energy_above_hull_meV_per_atom": 7, "magnetic_order": "antiferromagnetic"}, "notes_on_the_results": {"notes": ["Electrons: 2.02 mₑ in the ab plane and 110 along c, with a harmonic mean of 3.01. Their density-of-states mass, with all bands and valleys, is 3.20 mₑ. At the edge's own wavevector, the next band of its spin lies 0.02 eV higher. Among the states within 0.1 eV of the edge, that vertical distance falls to zero.", "Holes: 2.17 mₑ in the ab plane and 1100 along c, with a harmonic mean of 3.25. Their density-of-states mass, with all bands and valleys, is 7.42 mₑ. Two bands of one spin meet at the edge, to within 5 meV.", "The magnetic cell is twice as large as the crystal's primitive cell. That folds the bands, so the next band can be the same one, brought from another wavevector."], "on_the_method": {"known_error": "We have no test on magnets or on bands as narrow as its electrons' and holes', whose masses depend strongly on the functional and the U, and whose real carriers often hop as small polarons."}}, "run_times": {"this_property": ["r²SCAN+U+rVV10 single point with band energies, 7 runs (30 atoms, 50 k-points, spin-polarised): from 18 s (bands at 14 k-points) to 5.5 min (bands at 248 k-points) on 16 vCPUs, summing to 18 min.", "BoltzTraP2, band interpolation and Boltzmann transport (30 atoms, 34 bands, 336 irreducible k-points): 6 s on 4 vCPUs (AMD EPYC).", "Together these used 4.8 vCPU-hours."]}}